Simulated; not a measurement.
{"fragment": "NiI", "formula": "NiI", "face": "NiSi(010)", "about": "Part of a network of reactions for the thermal atomic layer deposition of NiSi on itself. The slab was cut from the crystal at rev-vdW-DF2's lattice (a = 5.156, b = 3.364, c = 5.600 Å), and is 6.7 Å thick, with its lowest 40% of atoms held and Ni and Si outermost. In rev-vdW-DF2 its surface energy is 16% above that of the lowest face that was tried, (111), at chemical potentials midway between those of the film's equilibria with its two neighbouring solids. In rev-vdW-DF2's tests of this slab with Cl, CO and an adatom, a finer k-mesh than the energies' moved an energy of adsorption by up to 0.01 eV (0.9%), a wider cell (where the site was the same) by 0.05 eV (3.9%), and more held layers by 0.03 eV (2.3%), where the percentages are of those energies' mean size. Large adsorbates in the wide cell also shift the top atoms sideways, by up to 0.5 Å, which those tests don't cover. ", "method": "Plane-wave PAW DFT. rev-vdW-DF2 made the structures and vibrations, from starts that learned potentials proposed, and r²SCAN+rVV10, optB88-vdW and RPBE are single points on those structures. optB88-vdW is close kin to rev-vdW-DF2, so their agreement shows little, and RPBE has no dispersion, so it binds large fragments too weakly. A star marks what is adsorbed. Each fragment is alone in its cell on a clean face, where a film that grows is crowded and rough. Energies are electronic, with no zero-point energy unless they say so. The slab is Ni40Si40, with its lowest 32 atoms held, in a cell of 1.16 nm² by 22.5 Å, with a dipole correction. Its k-mesh is 2×2 shifted for structures and 3×3 shifted for energies, which are extrapolated from a Gaussian smearing of 0.2 eV. Each energy had a search for lower electronic states. rev-vdW-DF2's also tested for a magnet, and the other methods have spin only where it found one. Free molecules and solids were relaxed in rev-vdW-DF2 too, in cells and meshes of their own, and each method has one cutoff for them and the slab. Atoms count as bonded within 1.22 times the sum of their covalent radii plus 0.1 Å, and hollows of different stacking aren't told apart. Wavenumbers are with the slab held still, so by the reduced mass the stretch of a bond to one of its atoms is too low, by up to about half where that atom is much the lighter.", "search": "The learned potential PET-MAD relaxed 40 starts, which were made by docking it at random sites. It then tried 16 changes to the lowest. Another learned potential relaxed 48 more starts. DFT relaxed 5 of the proposed structures.", "known_errors": ["Against 9 binding energies of H, O and small molecules on Ru, Rh and Ir, derived from measurements, the mean absolute error was 0.33 eV (29% of the mean size) in rev-vdW-DF2, 0.49 (43%) in r²SCAN+rVV10, 0.33 (29%) in optB88-vdW and 0.29 (25%) in RPBE. In rev-vdW-DF2, all of them were too strong. RPBE's error is mostly that of NH₃ and two alkanes, which it binds too weakly or not at all. In rev-vdW-DF2, 7 differences between them of over 0.2 eV (0.61 on average) were 25% off, and 100% had the right sign. So rev-vdW-DF2 missed our pass mark (0.2 eV and 25%, with differences under 50% off and 85% right in sign). Trends between faces are barely tested. No measured case had a halogen, a precursor or a large ligand, or was on Mo or a compound.", "In all 26 whole reactions that were checked against tabulated enthalpies (of metal halides, carbonyls and RuO₄), all four methods put the way from the gaseous precursor to the film too far uphill, by a mean 1.6 to 1.9 eV a molecule (47% to 57% of the mean size). Their spread doesn't show this error, and how it's shared among the steps is unknown.", "A random 75 early fragments were searched again, about three times as hard and from another seed. In rev-vdW-DF2 that found a state over 0.1 eV lower (3% of a mean formation energy) in 6 of them, by at most 0.8 eV. The larger ones among them had had about 50 to 65 starts on PET-MAD, where later ones have 112."], "formation_energy_eV": {"reaction": "Ni(solid) + HI(g) → NiI* + 0.5 H2(g)", "rev-vdW-DF2": -2.17, "r²SCAN+rVV10": -2.32, "optB88-vdW": -2.14, "RPBE": -1.75, "range": "0.57 eV, 27% of their mean size (0.18 eV without RPBE)", "signs": "agree"}, "in_rev-vdW-DF2": {"bonded": "Ni to 4 Ni and 3 Si; I to 2 Ni", "bonds_to_the_slab_Å": {"Ni1–Si(s)": [2.19, 2.19, 2.36], "Ni1–Ni(s)": [2.48, 2.52, 2.6, 2.69], "I2–Ni(s)": [2.7, 2.84]}, "own_bonds_Å": {"Ni1–I2": 2.52}, "bader_charge_e": -0.53, "bader_charges_e": {"Ni1": -0.29, "I2": -0.23}, "work_function_eV": {"clean": 5.01, "with_it": 4.97}, "d_band_centre_of_the_bonded_atoms_when_clean_eV": -2.02, "largest_move_of_a_slab_atom_Å": 0.31, "wavenumbers_cm-1": "37 61 104 176 222 266", "poses_and_their_eV_above_it_on_the_structures_mesh": [["Ni to 4 Ni and 3 Si; I to 2 Ni", 0.0], ["Ni to 4 Ni and 3 Si; I to 1 Ni and 2 Si", 0.21]], "structure_Å": "Ni1 0.00 0.00 0.47; I2 1.54 -0.24 2.45; Si(s) 1.15 -0.03 -1.59; Ni(s) -0.49 -1.64 -1.60; Ni(s) -1.11 0.92 -1.59; Si(s) 0.10 2.15 0.05; Si(s) -2.02 -0.75 0.05; Ni(s) 1.89 -1.57 0.13; Ni(s) 2.37 0.99 0.03"}, "run_times": ["a search for a fragment's poses with the learned potential PET-MAD (82 atoms): 146 s on 16 vCPUs (AMD EPYC).", "relaxations with a learned potential, and not DFT (82 atoms): 5 s on one shared H100.", "rev-vdW-DF2 relaxation of a slab, 6 runs (80 to 82 atoms): 40 to 303 s each on 16 vCPUs (AMD EPYC, Intel Xeon).", "rev-vdW-DF2 single point on a slab, with a search for lower electronic states, 3 runs (80 to 82 atoms): 25 to 902 s each on 16 vCPUs (AMD EPYC, Intel Xeon).", "r²SCAN+rVV10 single point on a slab, with a search for lower electronic states, 2 runs (80 to 82 atoms): 115 to 243 s each on 16 vCPUs (AMD EPYC, Intel Xeon).", "optB88-vdW single point on a slab, with a search for lower electronic states, 2 runs (80 to 82 atoms): 48 to 92 s each on 16 vCPUs (Intel Xeon).", "RPBE single point on a slab, with a search for lower electronic states, 2 runs (80 to 82 atoms): 28 to 33 s each on 16 vCPUs (AMD EPYC).", "rev-vdW-DF2 force constants of an adsorbate by finite differences in the DFT code (82 atoms): 287 s on 16 vCPUs (Intel Xeon)."]}